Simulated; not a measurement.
{"formula": "Cu2HgGeSe2S2", "space_group": "C2", "property": "point defect", "of": {"defect": "Ge vacancy"}, "method": {"name": "HSE06 supercell at one k-point, with the atoms held where r²SCAN left them after a search in PBEsol, and corrected for its size", "program": "VASP 6.6.1, with our DFT code for the band gap and the permittivities, and pydefect 0.10.1 for the correction", "known_error": "This sort of defect wasn't checked systematically, but donors' levels deeper than 0.1 eV were 0.3 eV from measured ones on average, and anion vacancies' 0.5 eV; those tests had no host whose gap r²SCAN closes."}, "notes": ["Charges from +2 to −4 were calculated, in a supercell of 48 atoms whose images lie 10.4 Å apart. There, at one mean-value k-point, away from Γ, VASP relaxed 48 defect structures with PBEsol, and then, with r²SCAN, the best at each charge that the defect held. A relaxation stops, often at its first step in the second functional, once it is predicted to gain under 4 meV more in the first or 8 meV in the second, and that gain is counted. One that runs out of steps may have up to 50 meV left. The size correction (after Kumagai and Oba) uses a static permittivity of 13.8 to 16.2 by axis, from our DFT code's perturbation theory with r²SCAN. That functional gives this crystal a direct gap of only 0.06 eV, so the permittivity is a rough one, from a coarse k-mesh that avoids the points of high symmetry.", "The remaining notes are on the crystal's structure and ground state.", "The ground state's two gaps alone don't show whether spin–orbit coupling has inverted the bands.", "r²SCAN puts Cu's and Ag's filled d levels too high, so such a compound's gap is typically 0.6 to 1.1 eV too narrow, and can close."], "caution": "Some of these results are doubtful; see the notes after them.", "structure": {"cell": {"a": 12.11, "b": 5.64, "c": 5.656, "beta": 117.1}, "sites": [["Cu", "4c", 0.2505, 0, 0.2803], ["Hg", "2a", 0, 0.5024, 0], ["Ge", "2b", 0, 0.0176, 0.5], ["Se", "4c", 0.1398, 0.7805, 0.8652], ["S", "4c", 0.1323, 0.234, 0.4036]], "relaxed_in": "r²SCAN", "starting_structure": "a calculated one from the Open Quantum Materials Database"}, "values": {"host_band_gap_eV": 0.76}, "ground_state": {"method": "r²SCAN", "program": "our DFT code", "energy_above_hull_meV_per_atom": 19, "magnetic_order": "none"}, "notes_on_the_results": {"notes": ["VASP then ran HSE06 on six of the defect's structures and on the perfect cell, with the atoms held. Those are the states that were stable in r²SCAN or might become so, and the hybrid hasn't tested any other charge. The valence-band top is the perfect cell's highest level, moved by r²SCAN's step from its k-point to the true top, and the gap of 0.8 eV is HSE06's by our DFT code. Spin–orbit coupling is left out, and may narrow that gap by up to a few tenths of an eV.", "The study in r²SCAN has these doubts. The energy at a charge of −2 turns on whether one of its orbitals shifts with a band edge from r²SCAN to HSE06, so neither that nor its levels are settled. At a charge of −1 the search missed a lower structure, that of the next charge, so its energy and levels aren't settled. That charge may be the lowest in mid-gap, so the energy there isn't settled. Whether a charge more negative than −1 is stable isn't known, since that turns on an energy that this method can't give. The hybrid ran only on its structures, so a level beside a charge of −1 isn't settled here either.", "As the Fermi level rises through the gap, the defect's charge seems to go from +2 to +1, then 0, then −1. (+2/+1) lies 0.49 eV above the valence-band top and 0.26 eV below the conduction-band bottom. (+1/0) lies 0.52 eV above the valence-band top and 0.24 eV below the conduction-band bottom. (0/−1) isn't settled, and came out 0.64 eV above the valence-band top and 0.12 eV below the conduction-band bottom.", "Counting from the valence-band top, the study from r²SCAN's energies, in the same gap, has (+2/0) at 0.27 eV; (0/−2) at 0.56 eV. Not all of that study's levels are settled.", "At a charge of −1, with one unpaired electron and 49% of the atoms' spin on two S and one Se, one Se atom nearby moves 2.7 Å, into the empty site, and then has 2 S at 2.40 to 2.51 Å and 1 Se at 2.53 Å. At a charge of 0, one Se atom nearby moves 2.4 Å, into the empty site, and then has 2 S at 2.37 Å and 1 Se at 2.55 Å. At a charge of +1, with one unpaired electron and 60% of the atoms' spin on two S and one Se, one Se atom nearby moves 2.5 Å, into the empty site, and then has 2 S at 2.37 to 2.49 Å and 1 Se at 2.49 Å. At a charge of +2, one Se atom nearby moves 2.3 Å, into the empty site, and then has 2 S at 2.31 Å and 1 Se at 2.52 Å.", "At a charge of −2 or above, the vacancy's holes can bond the anions around it in many ways. So further starting structures brought those anions together, or moved one towards the empty site. The most promising new structures, if any, were also relaxed in r²SCAN, and count where it finds them clearly lower. A still lower one isn't ruled out. Not every starting structure settled in the search for a distortion that traps a hole at a charge of −2, so a lower state at a charge of −1 may have been missed.", "At a charge of −1, 0, +1 and +2 it has in effect become Se on Ge's site beside a vacancy of Se. No barrier to that change was calculated, so a plain vacancy may persist, with other levels. Only the nearest neighbours are listed, so longer bonds may be left out.", "The charge +1 is stable by only 0.02 eV, which is within this method's error, so it may not be stable at all."]}, "run_times": {"this_property": ["Our DFT code, r²SCAN single point (8 atoms, 60 k-points): 12 s on 4 vCPUs (AMD EPYC).", "Our DFT code, HSE06 single point with band energies, 2 runs (8 atoms, 5×5×5 k-mesh): 2.3 min (bands at 1 k-point) and 3.5 min (bands at 5 k-points) on 16 vCPUs (AMD EPYC).", "Our DFT code, HSE06 single point (8 atoms, 5×5×5 k-mesh): 1.7 min on 16 vCPUs (AMD EPYC).", "Our DFT code, r²SCAN single point with band energies (8 atoms, 5×5×5 k-mesh, bands at 4 k-points): 12 s on 4 vCPUs (AMD EPYC).", "Our DFT code, r²SCAN DFPT permittivity and Born charges with their ground state (8 atoms, 48 k-points): 2.6 min on 16 vCPUs (AMD EPYC).", "Our DFT code, r²SCAN DFPT Γ-point phonons with their ground state (8 atoms, 48 k-points): 14 min on 16 vCPUs (AMD EPYC).", "pydefect, finite-size charge corrections, 51 runs: 1 to 3 s each on 4 vCPUs (AMD EPYC), summing to 1.8 min.", "Its runs, timed or not, include those on the perfect crystal, and the semilocal search for the defect's structures."]}}